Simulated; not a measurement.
{"formula": "Co3Se4", "space_group": "Fd-3m", "property": "Raman spectrum", "method": {"name": "harmonic modes at Γ, from force constants by displacements in r²SCAN", "program": "The DFT code, with our own scripts for the modes and their symmetries", "known_error": "In our tests on 11 magnets with a gap, ten of them with a U, half of 62 measured Raman lines were met within 1.2%, and nine in ten within 3.8%."}, "notes": ["Only a few kinds of bond are examined in naming a mode's motion, so it may also stretch others.", "Scattering by magnons is left out.", "The remaining notes are on the crystal's structure and ground state.", "r²SCAN's large moments can open a gap in a chalcogenide or pnictide of Fe, Co or Ni that is really a metal, as FeSe is, though a real gap may also be over twice as wide.", "r²SCAN can choose the wrong magnetic order, or give one to a crystal that really has none."], "caution": "The crystal's structure or ground state is in some doubt; see the notes after the results.", "values": {"lines_allowed_by_symmetry": 5, "strongest_line_cm-1": null, "strongest_line_percent_of_area": null, "strongest_line_efficiency_1e-9_per_cm_per_sr": null, "total_efficiency_1e-9_per_cm_per_sr": null, "lines": [{"frequency_cm-1": 122, "symmetry": "T2g", "kinetic_energy_and_motion": "Se 53%, Co 47%"}, {"frequency_cm-1": 167, "symmetry": "Eg", "kinetic_energy_and_motion": "Se 100%"}, {"frequency_cm-1": 208, "symmetry": "T2g", "kinetic_energy_and_motion": "Se 96%"}, {"frequency_cm-1": 238, "symmetry": "A1g", "kinetic_energy_and_motion": "Se 100%"}, {"frequency_cm-1": 256, "symmetry": "T2g", "kinetic_energy_and_motion": "Se 51%, Co 49%; stretches Co–Se"}], "optical_modes_by_where_symmetry_allows_them": {"Raman": "A1g + Eg + 3T2g", "infrared": "4T1u", "neither Raman nor infrared": "2A2u + 2Eu + T1g + 2T2u"}}, "structure": {"origin_choice": 2, "cell": {"a": 9.983}, "sites": [["Co", "8a", 0.125, 0.125, 0.125], ["Co", "16d", 0.5, 0.5, 0.5], ["Se", "32e", 0.2618, 0.2618, 0.2618]], "relaxed_in": "r²SCAN", "starting_structure": "a calculated one from the Materials Project"}, "ground_state": {"method": "r²SCAN", "program": "dft", "energy_above_hull_meV_per_atom": 0, "magnetic_order": "antiferromagnetic", "kind_of_order_is_decided_in_this_method": false}, "notes_on_the_results": {"notes": ["The lines' areas aren't calculated. The DFT code gives a magnet's only in a GGA, and in PBEsol without a U this one has no gap, or almost none.", "A separate calculation of its harmonic spectrum, by frozen waves, found no imaginary mode at its own wavevectors.", "The remaining notes are on the crystal's structure and ground state.", "The magnetic order is undecided, since the states that were compared may fill their orbitals differently."]}, "run_times": {"this_property": ["r²SCAN finite-difference Γ-point phonons with their ground state (14 atoms, 6×6×6 k-mesh, spin-polarised): 7.8 min on 16 vCPUs (AMD EPYC).", "PBEsol single point (14 atoms, 4×4×4 k-mesh, spin-polarised): 13 s on 4 vCPUs (AMD EPYC).", "Together these used 2.1 vCPU-hours."]}}